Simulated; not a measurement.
{"formula": "CsLa(SeO4)2", "space_group": "P-3", "property": "band gap", "method": {"name": "HSE06, without phonons or spin–orbit coupling, but for the values that name the coupling", "program": "dft"}, "structure": {"cell": {"a": 5.617, "c": 9.042}, "sites": [["Cs", "1a", 0, 0, 0], ["La", "1b", 0, 0, 0.5], ["Se", "2d", "1/3", "2/3", 0.2676], ["O", "2d", "1/3", "2/3", 0.089], ["O", "6g", 0.0908, 0.3682, 0.3333]], "relaxed_in": "r²SCAN", "starting_structure": "a calculated one from the Alexandria database"}, "values": {"band_gap_eV": 6.22, "gap_type": "direct", "valence_top_at": "Γ", "conduction_bottom_at": "Γ", "least_direct_gap_eV": 6.22, "band_gap_with_spin_orbit_eV": 6.2}, "ground_state": {"method": "r²SCAN", "program": "dft", "energy_above_hull_meV_per_atom": 45, "band_gap_eV": 4.99, "magnetic_order": "none"}, "notes_on_the_results": {"notes": ["The gap with spin–orbit coupling is HSE06's, less the 0.02 eV that the coupling takes from the gap in r²SCAN on this structure.", "The remaining notes are on the crystal's structure and ground state.", "The crystal lies 45 meV per atom above another structure of this formula, one built by analogy with a form of RbLaSe₂O₈, in space group P2_1/c."], "on_the_method": {"known_error": "In our tests on 19 crystals other than halides to which it gave over 6 eV, HSE06 missed the measured gap, mostly an edge of absorption, by 0.65 eV on average, and was usually too narrow."}}, "run_times": {"this_property": ["HSE06 single point with band energies (12 atoms, 32 k-points, bands at 1 k-point): 11 s on 16 vCPUs (AMD EPYC).", "r²SCAN+SOC single point with band energies (12 atoms, 48 k-points, with a search for the band edges over many further k-points): 7 s on 16 vCPUs (AMD EPYC).", "Together these used 4.8 vCPU-minutes.", "Of these, the runs added for a study of the band edges with spin–orbit coupling (methods run: r²SCAN+SOC) used 1.9 vCPU-minutes.", "A calculation may also rest on runs that weren't added for it."]}}